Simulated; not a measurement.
{"formula": "Y2RuSnC", "space_group": "P4/mmm", "property": "band gap", "method": {"name": "HSE06, without phonons or spin–orbit coupling", "program": "dft", "known_error": "In our tests HSE06 closed several narrow gaps, of up to 0.3 eV, and an optical one of 0.75 eV. A zero can also be false where the real crystal has a lower symmetry."}, "values": {"band_gap_eV": 0.0, "band_gap_with_spin_orbit_eV": null}, "structure": {"cell": {"a": 4.987, "c": 3.975}, "sites": [["Y", "2e", 0, 0.5, 0.5], ["Ru", "1a", 0, 0, 0], ["Sn", "1c", 0.5, 0.5, 0], ["C", "1b", 0, 0, 0.5]], "relaxed_in": "r²SCAN", "starting_structure": "a calculated one from the Alexandria database"}, "ground_state": {"method": "r²SCAN", "program": "dft", "energy_above_hull_meV_per_atom": 63, "band_gap_eV": 0.0, "band_gap_with_spin_orbit_eV": 0.0, "magnetic_order": "none"}, "notes_on_the_results": {"notes": ["HSE06 with spin–orbit coupling wasn't run, since so plain a metal would have no gap with it either."]}, "run_times": {"this_property": ["HSE06 single point with band energies (5 atoms, 224 k-points, bands at 7 k-points): 14 s on 16 vCPUs (AMD EPYC)."]}}